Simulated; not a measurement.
{"formula": "C11H12ClNO4S", "space_group": "P-1", "property": "orbital make-up of the electronic states", "method": {"name": "r²SCAN+rVV10, with Löwdin's projections of the states", "program": "our DFT code", "known_error": "In our tests on 61 crystals, our DFT code and VASP agreed within 0.05 eV on a centre and 1 point on a share nine times in ten, but another choice of orbitals often changes a share by 10 to 60% of itself, and typically moves a centre by 0.1 eV, or by 0.3 for an early metal's d and 0.7 for a metal's p."}, "notes": ["Our DFT code projects the states on free atoms' orbitals, made orthogonal by Löwdin's method, and our own script averages over energy, so counts and shares are approximate.", "A shell's centre is the mean energy of the middle 80% of its filled states, over all its element's atoms, and its marks are the means around their 10% and 90% points. Its count includes its share of the bonds, so a formally empty shell has one too.", "Energies are from the valence-band top, and states are counted down to −12 eV. A shell may have gaps between its marks, so its centre is a mean and needn't be a level. Weight in a distant band can pull a mark far out, and the centre too.", "The shares of the highest filled and the lowest empty state are means over any states that are degenerate with them. Those within 0.3 eV can differ, since a flatter band nearby can outweigh that state.", "The rest of the states lies in shells that aren't named, such as most elements' outer s, or in no orbital, as between the atoms.", "The remaining notes are on the crystal's structure and ground state.", "In a crystal of molecules, the gap in r²SCAN+rVV10 was typically 35 to 45% narrower than by G₀W₀ in our tests."], "caution": "Some of these results are doubtful; see the notes after them.", "structure": {"cell": {"a": 7.563, "b": 7.689, "c": 9.972, "alpha": 88.41, "beta": 85.47, "gamma": 84.14}, "sites": [["C", "2i", 0.0139, 0.2361, 0.487], ["C", "2i", 0.0382, 0.173, 0.3487], ["C", "2i", 0.0834, 0.2833, 0.7125], ["C", "2i", 0.0892, 0.6271, 0.2592], ["C", "2i", 0.1361, 0.2187, 0.5856], ["C", "2i", 0.1416, 0.7862, 0.8563], ["C", "2i", 0.1562, 0.6841, 0.4806], ["C", "2i", 0.1972, 0.1013, 0.296], ["C", "2i", 0.212, 0.6133, 0.3557], ["C", "2i", 0.2971, 0.4886, 0.0967], ["C", "2i", 0.3584, 0.1762, 0.7967], ["H", "2i", 0.0556, 0.6936, 0.9045], ["H", "2i", 0.1115, 0.9137, 0.902], ["H", "2i", 0.2686, 0.1535, 0.5643], ["H", "2i", 0.2798, 0.7386, 0.8708], ["H", "2i", 0.2939, 0.4463, -0.0062], ["H", "2i", 0.3133, 0.0927, 0.3533], ["H", "2i", 0.335, 0.3766, 0.1621], ["H", "2i", 0.3456, 0.5497, 0.3362], ["H", "2i", 0.3521, 0.0431, 0.7633], ["H", "2i", 0.3921, 0.5859, 0.1024], ["H", "2i", 0.4142, 0.1725, 0.8939], ["H", "2i", 0.4404, 0.2454, 0.7223], ["O", "2i", 0.1207, 0.5636, 0.134], ["O", "2i", 0.1845, 0.2663, 0.8179], ["O", "2i", 0.3652, 0.5483, 0.6717], ["O", "2i", 0.4186, 0.8328, 0.5718], ["N", "2i", 0.1227, 0.8003, 0.7117], ["S", "2i", 0.2914, 0.7086, 0.6095], ["Cl", "2i", 0.2399, 0.0151, 0.1374]], "relaxed_in": "r²SCAN+rVV10", "starting_structure": "a measured one from the Crystallography Open Database"}, "values": {"filled_shells": {"C 2p": {"electrons_per_atom": 2.7, "centre_eV": -5.68, "lower_mark_eV": -9.6, "upper_mark_eV": -1.6}, "H 1s": {"electrons_per_atom": 0.6, "centre_eV": -5.9, "lower_mark_eV": -9.6, "upper_mark_eV": -3.1}, "O 2p": {"electrons_per_atom": 4.5, "centre_eV": -4.58, "lower_mark_eV": -8.1, "upper_mark_eV": -2.0}, "N 2p": {"electrons_per_atom": 3.4, "centre_eV": -5.34, "lower_mark_eV": -10.4, "upper_mark_eV": -0.6}, "S 3p": {"electrons_per_atom": 1.6, "centre_eV": -7.86, "lower_mark_eV": -10.8, "upper_mark_eV": -4.9}, "Cl 3p": {"electrons_per_atom": 5.1, "centre_eV": -3.88, "lower_mark_eV": -7.3, "upper_mark_eV": -2.0}}, "shares_within_0.3_eV_of_the_valence_band_top_percent": {"C 2p": 61, "O 2p": 17, "Cl 3p": 11, "N 2p": 7, "H 1s": 2, "S 3p": 1, "the rest": 2}, "shares_within_0.3_eV_of_the_conduction_band_bottom_percent": {"C 2p": 81, "O 2p": 7, "S 3p": 2, "Cl 3p": 2, "H 1s": 1, "N 2p": 1, "the rest": 5}, "shares_of_the_highest_filled_state_percent": {"C 2p": 63, "Cl 3p": 15, "O 2p": 12, "N 2p": 6, "H 1s": 1, "S 3p": 1, "the rest": 2}, "shares_of_the_lowest_empty_state_percent": {"C 2p": 80, "O 2p": 7, "S 3p": 3, "Cl 3p": 2, "H 1s": 1, "N 2p": 1, "the rest": 6}}, "ground_state": {"method": "r²SCAN+rVV10", "program": "our DFT code", "energy_above_hull_meV_per_atom": 327, "magnetic_order": "none"}, "notes_on_the_results": {"notes": ["What a shell has below the lowest energy that is counted, as in the 2s bands of N, O and F, is left out, so its count can be short. That limit may run through a band here, so the marks and centres of N 2p and S 3p may depend on it."]}, "run_times": {"this_property": ["Our DFT code, r²SCAN+rVV10 single point with density of states (60 atoms, 48 k-points, 384-point k-mesh for the density of states): 2.9 min on 16 vCPUs (AMD EPYC)."]}}